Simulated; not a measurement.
{"formula": "C12H14Cl2", "space_group": "P2_1/c", "property": "relaxed structure and formation energy", "method": {"name": "r²SCAN+rVV10", "program": "dft", "known_error": "On molecular and organic crystals with hydrogen in our tests, none with a Hubbard U, it put 14 formation energies 0.1 eV per atom below their measured enthalpies, and made volumes 5% too small, on average. Its competing phases and elements may have used any of our builds. Put on one zero, their energies agreed within 0.13 meV per atom in nine of ten, but about one magnetic run in fifty ended in another state."}, "notes": ["The hull is built from a list of measured and predicted phases of these elements, in the same method. Most of those were relaxed by a learned potential and then loosely by DFT, which in a few left the potential's cell as it was.", "The formation energy leaves out zero-point energy, which matters with so much hydrogen.", "The cohesive energy is relative to free atoms, and not to free molecules.", "An organic compound can lie far above the hull and still keep, since its bonds change only over high barriers.", "The groups are judged by their atoms' distances, and leave out bonds to metals.", "A label such as C1 counts that element's sites, in the structure's order.", "The formation energy is relative to graphite, H₂ molecules and Cl₂ molecules.", "Our list of phases has no other structure of this formula, so none was compared.", "In a crystal of molecules, the gap in r²SCAN+rVV10 was typically 35 to 45% narrower than by G₀W₀ in our tests."], "caution": "Some of these results are doubtful; see the notes after them.", "values": {"formation_energy_eV_per_atom": -0.088, "energy_above_hull_meV_per_atom": 140, "cohesive_energy_eV_per_atom": 4.65, "band_gap_eV": 2.24, "gap_is_direct": false, "least_direct_gap_eV": 2.37, "density_g_per_cm3": 1.49, "volume_Å3_per_atom": 9.13, "magnetic_order": "none", "covalent_groups_of_non_metals_per_formula_unit": {"C12H14Cl2": 1}, "dimensions_of_bonding": 0, "is_polar": false, "nearest_neighbours_Å": {"C–H": 1.09, "C–C": 1.35, "C–Cl": 1.73}, "neighbours": {"C1": "1 H at 1.09 Å and 2 C at 1.36 and 1.43 Å (C–C–C 124°)", "C2": "3 C (1 at 1.35, 1 at 1.43 and 1 at 1.51 Å)", "C3": "2 C at 1.35 and 1.49 Å (115° apart) and 1 Cl at 1.73 Å", "C4, C5 and C6": "2 H at 1.09 to 1.10 Å (106 to 107° apart) and 2 C at 1.49 to 1.55 Å (C–C–C 103 to 107°)", "H1, H2, H3, H4, H5, H6 and H7": "1 C at 1.09 to 1.10 Å", "Cl": "1 C at 1.73 Å"}, "lowest_mixture_of_other_formulas": [{"formula": "CH4", "space_group": "I-43m", "share_of_atoms": 0.536, "formation_energy_eV_per_atom": -0.258, "structure_is_from": "the Materials Project"}, {"formula": "C", "share_of_atoms": 0.321}, {"formula": "HCl", "space_group": "Cmc2_1", "share_of_atoms": 0.143, "formation_energy_eV_per_atom": -0.632, "structure_is_from": "the Materials Project"}], "energy_above_that_mixture_meV_per_atom": 140}, "structure": {"cell": {"a": 3.866, "b": 12.206, "c": 11.022, "beta": 100.57}, "sites": [["C", "4e", 0.0188, 0.0531, 0.0179], ["C", "4e", 0.2254, 0.0878, 0.1325], ["C", "4e", 0.278, 0.1918, 0.1731], ["C", "4e", 0.4206, 0.0107, 0.2277], ["C", "4e", 0.403, 0.5846, 0.1642], ["C", "4e", 0.5045, 0.2044, 0.2971], ["H", "4e", 0.1164, 0.6166, 0.5418], ["H", "4e", 0.1189, 0.5725, 0.145], ["H", "4e", 0.2413, 0.549, 0.7571], ["H", "4e", 0.2629, 0.7539, 0.2085], ["H", "4e", 0.3657, 0.2469, 0.3617], ["H", "4e", 0.3862, 0.0366, 0.8115], ["H", "4e", 0.5018, 0.0649, 0.4205], ["Cl", "4e", 0.1015, 0.1944, 0.5911]], "relaxed_in": "r²SCAN+rVV10", "before_relaxation": {"source": "a measured one from the Crystallography Open Database", "space_group": "P2_1/c", "cell": {"a": 4.146, "b": 12.52, "c": 11.152, "beta": 101.41}, "sites": [["C", "4e", 0.0151, 0.0507, 0.0188], ["C", "4e", 0.21, 0.085, 0.134], ["C", "4e", 0.2561, 0.1856, 0.175], ["C", "4e", 0.4019, 0.0101, 0.2272], ["C", "4e", 0.452, 0.5812, 0.1623], ["C", "4e", 0.475, 0.1973, 0.2987], ["H", "4e", 0.101, 0.598, 0.531], ["H", "4e", 0.228, 0.569, 0.143], ["H", "4e", 0.267, 0.534, 0.754], ["H", "4e", 0.331, 0.743, 0.202], ["H", "4e", 0.354, 0.233, 0.352], ["H", "4e", 0.435, 0.025, 0.807], ["H", "4e", 0.451, 0.062, 0.406], ["Cl", "4e", 0.0854, 0.2028, 0.5964]]}}, "measured": ["Measured at an unlisted temperature: a = 4.146 Å, b = 12.520 Å, c = 11.152 Å and β = 101.41° (Acta Crystallographica C, 1999; COD 2008191). The relaxed volume is 9.9% smaller. In the measured cell, the relaxed fractional coordinates put every atom but H within 0.22 Å of its measured place, and every H within 0.46 Å. A measured place of H is often rough, above all where it was found with X-rays, which hardly see H and put it too near the atom that it is bonded to."], "notes_on_the_results": {"notes": ["DFT reaches this structure both by itself and after a learned potential has taken the relaxation's first steps. No distortion of lower symmetry was looked for, except any that an order of spins or orbitals brings, so the crystal may be unstable against one.", "Its volume ends 10% smaller and its cell's a ends 7% shorter than in the measured structure from which it began. The calculation leaves out thermal and zero-point expansion.", "The strongest bonds, judged by their lengths, form separate C₁₂H₁₄Cl₂ groups, and the shortest contact between those is H–H at 2.36 Å. Between atoms other than H it is C–Cl at 3.39 Å.", "No moments survive from a start with parallel spins.", "The band gap is indirect, from a point near k = (0.11, 0, 0.22) to the zone-boundary point k = (0.5, 0, 0). The least direct gap lies at the zone-boundary point k = (0.5, 0, 0). Here k is in the reciprocal axes of the conventional cell."]}, "run_times": {"relaxation_and_ground_state": ["The learned potential PET-MAD, first guess at the structure, which DFT may not use (56 atoms): 28 s on 4 vCPUs (Intel Xeon).", "r²SCAN+rVV10 single point, 2 runs (56 atoms, spin-polarised): 9 s (16 k-points) and 15 s (20 k-points) on 16 vCPUs (AMD EPYC).", "r²SCAN+rVV10 relaxation, 5 runs (56 atoms): from 7 s (20 k-points, 2 steps) to 26 s (20 k-points, 13 steps) on 16 vCPUs, summing to 69 s.", "r²SCAN+rVV10 single point with band energies, 2 runs (56 atoms, 20 k-points): 13 s (bands at 28 k-points) and 19 s (bands at 73 k-points) on 16 vCPUs (AMD EPYC).", "Together these used 35 vCPU-minutes."]}}